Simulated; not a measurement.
{"material": "amorphous Si₆₁Al₃₀Ge₉ oxide", "family": "silicate glasses and oxynitrides", "design": {"base": "Si", "second": "Al", "second_percent": 30, "third": "Ge", "third_percent": 9, "fourth": null, "fourth_percent": 0, "nitrogen": 0}, "nominal_atomic_percent": {"Al": 10.53, "Ge": 3.16, "O": 64.91, "Si": 21.4}, "method": "One cell of this glass, which learned potentials quenched from the melt and DFT then relaxed. One cell's values scatter about the glass's. Springs kept the hot anions from pairing. So fast a quench leaves more disorder than a real glass has, and the composition may really crystallise or unmix. VASP then calculated the cells in r²SCAN+rVV10 at one k-point, without spin. A cell counts as relaxed if no force is over 0.15 eV/Å. A learned potential proposes how the ions follow a strain or a field, and directions in which it slides are pinned. That can leave one cell's modulus a fifth too high. The moduli are Voigt's averages, an upper bound. Neighbours are counted within 1.32 times the cation's usual distance to its three nearest anions, and their means are over the cations. The mean bond length averages each kind of bond's median. The formation energy is from the elements' crystals and molecules, whose runs had their own cutoff and k-meshes, with no correction. The electrons' responses are plain r²SCAN's. The spectrum is of independent electrons on a finer mesh, with the empty bands raised by HSE06's shift. Tauc's line is fitted where α is 30,000 to 200,000 per cm, and no gap is given where it ends well below the cells' lowest transitions. The index is at 633 nm, from ε∞ in a finite field, with that spectrum's dispersion.", "check_against_measurements": {"summary": "Against measurements on dense films and bulk glasses of oxides and oxynitrides, this method's mean error, and its root-mean-square error in a change, were: density 1% low and 5% (45 cases); Young's modulus 18% low and 21% (29 cases); index 1% high and 3% (34 cases); dielectric constant κ 3% low and 37% (76 cases); Tauc gap 13% low and 23% (31 cases, and 1 with no value). Over amorphous materials of all sorts, they were 1% high and 2% for 50 bond lengths, and 1% high and 13% for 53 coordination numbers. No formation energy or thermal conductivity was compared.", "properties": {"density": {"bar": "met", "least_change_taken_as_resolved": "12%"}, "Young's modulus": {"bar": "missed, with an error in a change of 21% (23% among films), against a bar of 11% and 64% for predicting no change", "least_change_taken_as_resolved": "26%"}, "refractive index": {"bar": "missed, with an error in a change of 4.1% among films, against a bar of 3.5% and 19% for predicting no change", "least_change_taken_as_resolved": "7%"}, "dielectric constant κ": {"bar": "missed, with an error in a change of 37% (45% among films), against a bar of 15% and 90% for predicting no change", "least_change_taken_as_resolved": "45%"}, "Tauc gap": {"bar": "missed, with an error in a change of 23%, against a bar of 9% and 39% for predicting no change", "least_change_taken_as_resolved": "26%"}, "mean bond length": {"bar": "missed, with an error in a change of 2.7% among films, against a bar of 2% and 22% for predicting no change", "least_change_taken_as_resolved": "4%"}, "mean coordination number": {"bar": "missed, with an error in a change of 13% (15% among films), against a bar of 10% and 69% for predicting no change", "least_change_taken_as_resolved": "17%"}}}, "atoms_in_the_cell": {"Al": 10, "Ge": 3, "O": 63, "Si": 21}, "density_g_per_cm3": 2.65, "youngs_modulus_gpa": 75.567, "mean_coordination": 4.118, "mean_bond_length_angstrom": 1.68, "formation_energy_ev_per_atom": -2.864, "static_dielectric_constant": 5.263, "refractive_index": 1.545, "tauc_gap_ev": 5.473, "bulk_modulus_gpa": 38.256, "shear_modulus_gpa": 32.272, "electronic_dielectric_constant": 2.358, "hse06_gap_between_levels_at_gamma_ev": 5.624, "failures": [], "structure_from_the_learned_potential": {"cubic_cell_side_angstrom": 11.028, "positions_angstrom": {"Al": [[9.42, 5.047, 6.934], [5.134, 6.559, 9.195], [1.179, 9.688, 2.762], [5.166, 0.407, 0.457], [6.384, 5.913, 6.202], [7.722, 7.331, 3.489], [10.206, 11.011, 9.924], [2.803, 2.105, 5.548], [7.153, 9.071, 5.464], [8.353, 2.033, 10.698]], "Ge": [[10.374, 8.979, 4.62], [7.882, 7.508, 8.3], [10.656, 2.185, 5.055]], "O": [[3.591, 2.045, 4.044], [10.028, 4.121, 8.226], [1.348, 9.063, 1.18], [2.389, 10.843, 3.112], [3.587, 3.024, 7.093], [7.511, 8.991, 7.388], [2.184, 9.028, 9.69], [4.006, 5.392, 8.539], [9.294, 7.666, 4.154], [6.596, 2.237, 5.797], [5.24, 1.081, 7.657], [4.857, 5.141, 6.045], [1.597, 5.432, 4.078], [9.84, 1.937, 9.739], [7.866, 3.002, 3.684], [4.607, 8.176, 8.812], [2.217, 5.152, 6.596], [4.916, 3.105, 9.446], [10.652, 5.217, 5.733], [7.573, 3.332, 9.758], [9.154, 6.664, 7.561], [1.097, 2.646, 8.972], [0.245, 5.857, 1.927], [4.831, 5.981, 1.858], [4.987, 10.902, 3.512], [6.996, 9.061, 3.579], [3.16, 1.224, 9.159], [8.369, 0.539, 2.583], [8.665, 8.99, 1.297], [9.688, 10.264, 8.415], [6.848, 7.26, 5.177], [10.927, 4.378, 10.671], [6.436, 10.345, 1.395], [8.9, 9.783, 5.668], [6.146, 6.278, 10.606], [10.331, 2.203, 3.364], [8.816, 2.705, 1.211], [6.096, 4.05, 0.809], [0.841, 8.023, 3.675], [10.657, 10.197, 3.413], [6.391, 1.573, 10.976], [1.194, 3.1, 5.37], [4.486, 10.231, 10.496], [3.817, 7.701, 0.111], [4.693, 8.553, 2.405], [2.357, 0.503, 5.932], [9.527, 6.632, 0.208], [8.021, 8.243, 9.865], [0.544, 9.348, 5.967], [0.972, 6.881, 10.634], [10.51, 9.035, 10.465], [2.59, 6.955, 2.289], [6.186, 10.502, 5.753], [0.8, 0.419, 10.464], [4.069, 1.177, 1.521], [7.315, 6.291, 2.143], [6.481, 6.485, 7.915], [7.828, 0.616, 7.366], [7.715, 4.7, 5.977], [1.082, 0.064, 8.033], [8.692, 0.169, 11.008], [9.28, 2.873, 5.884], [10.774, 0.736, 5.925]], "Si": [[1.121, 4.834, 5.469], [6.414, 0.811, 6.582], [3.673, 0.773, 3.032], [4.246, 2.098, 8.384], [9.175, 8.171, 10.989], [1.231, 6.579, 3.002], [10.964, 5.846, 0.328], [3.979, 7.307, 1.651], [1.551, 1.081, 9.212], [8.124, 10.532, 1.37], [8.649, 10.261, 7.255], [7.792, 3.176, 5.286], [5.717, 9.7, 2.803], [6.167, 3.159, 10.491], [10.702, 3.323, 9.405], [3.706, 4.799, 7.108], [3.8, 8.889, 9.989], [6.215, 5.664, 1.078], [1.0, 10.839, 6.444], [8.833, 2.131, 2.672], [1.087, 8.513, 10.755]]}}, "structure_relaxed_by_dft": {"cubic_cell_side_angstrom": 10.932, "positions_angstrom": {"Al": [[9.305, 5.031, 6.873], [5.075, 6.513, 9.177], [1.193, 9.636, 2.701], [5.13, 0.422, 0.412], [6.288, 5.861, 6.174], [7.679, 7.249, 3.48], [10.131, 10.892, 9.839], [2.79, 2.118, 5.51], [7.065, 8.995, 5.414], [8.29, 1.991, 10.575]], "Ge": [[10.311, 8.916, 4.578], [7.793, 7.457, 8.25], [10.551, 2.139, 5.044]], "O": [[3.576, 2.111, 4.002], [9.969, 4.082, 8.112], [1.412, 8.977, 1.139], [2.354, 10.841, 3.038], [3.52, 3.028, 7.063], [7.436, 8.921, 7.31], [2.163, 8.894, 9.547], [3.89, 5.397, 8.535], [9.248, 7.59, 4.126], [6.474, 2.228, 5.728], [5.163, 1.075, 7.614], [4.74, 5.136, 6.022], [1.603, 5.394, 4.054], [9.753, 1.869, 9.59], [7.792, 3.012, 3.632], [4.629, 8.132, 8.666], [2.103, 5.141, 6.598], [4.914, 3.164, 9.343], [10.48, 5.15, 5.612], [7.566, 3.362, 9.68], [9.095, 6.639, 7.527], [1.11, 2.609, 8.877], [0.16, 5.793, 1.933], [4.846, 5.944, 1.88], [4.936, 10.842, 3.466], [6.899, 8.957, 3.529], [3.179, 1.261, 9.209], [8.267, 0.533, 2.598], [8.59, 8.878, 1.339], [9.643, 10.154, 8.321], [6.786, 7.189, 5.144], [10.812, 4.281, 10.59], [6.369, 10.25, 1.356], [8.819, 9.725, 5.585], [6.156, 6.176, 10.526], [10.259, 2.175, 3.346], [8.775, 2.66, 1.175], [6.065, 3.971, 0.859], [0.888, 7.976, 3.609], [10.578, 10.139, 3.359], [6.371, 1.551, 10.797], [1.177, 3.073, 5.337], [4.422, 10.126, 10.415], [3.856, 7.543, 0.007], [4.556, 8.516, 2.334], [2.388, 0.502, 5.884], [9.394, 6.533, 0.151], [7.901, 8.232, 9.805], [0.575, 9.239, 5.931], [0.952, 6.774, 10.543], [10.413, 8.938, 10.39], [2.535, 6.781, 2.132], [6.084, 10.407, 5.7], [0.799, 0.409, 10.434], [4.076, 1.253, 1.472], [7.332, 6.191, 2.149], [6.416, 6.393, 7.881], [7.746, 0.629, 7.309], [7.621, 4.663, 5.942], [1.174, 0.017, 8.014], [8.635, 0.14, 10.927], [9.149, 2.779, 5.86], [10.706, 0.714, 5.956]], "Si": [[1.065, 4.796, 5.423], [6.325, 0.808, 6.53], [3.651, 0.85, 2.977], [4.207, 2.122, 8.343], [9.067, 8.087, 10.909], [1.212, 6.507, 2.953], [10.829, 5.752, 0.325], [3.937, 7.214, 1.585], [1.574, 1.062, 9.191], [8.055, 10.425, 1.384], [8.583, 10.187, 7.178], [7.695, 3.148, 5.238], [5.627, 9.617, 2.754], [6.154, 3.169, 10.391], [10.61, 3.269, 9.295], [3.597, 4.806, 7.101], [3.778, 8.799, 9.839], [6.219, 5.584, 1.104], [1.05, 10.721, 6.424], [8.766, 2.119, 2.648], [1.079, 8.403, 10.641]]}}, "run_times": ["melt and quench on the learned potential PET-MAD-S 1.6 (with VASP's single points, to correct its pressure), 6 runs (97 to 102 atoms): 4,599 to 6,062 s each on 4 vCPUs (Intel Xeon).", "r²SCAN+rVV10 relaxation in VASP, 6 runs (97 to 102 atoms): 429 to 1,832 s each on 16 vCPUs (AMD EPYC, Intel Xeon).", "r²SCAN response to a field in VASP, 4 runs (97 to 102 atoms): 1,320 to 2,089 s each on 16 vCPUs (AMD EPYC).", "r²SCAN response to a field in VASP (again, by damped steps, as the Born charges had missed their sum rule) (97 atoms): 2,574 s on 16 vCPUs (Intel Xeon).", "r²SCAN+rVV10 force constants in VASP, 4 runs (97 to 102 atoms): 1,057 to 1,954 s each on 16 vCPUs (AMD EPYC, Intel Xeon).", "r²SCAN+rVV10 elastic constants in VASP, 6 runs (97 to 102 atoms): 1,451 to 2,445 s each on 16 vCPUs (AMD EPYC, Intel Xeon).", "HSE06 levels in VASP, 4 runs (97 to 102 atoms): 173 to 198 s each on 16 vCPUs (AMD EPYC).", "r²SCAN optical spectrum in VASP, 4 runs (97 to 102 atoms): 347 to 818 s each on 16 vCPUs (AMD EPYC, Intel Xeon)."]}